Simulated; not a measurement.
{"material": "amorphous Zn₅₅Si₂₆Sn₁₉ oxide", "family": "amorphous oxide semiconductors", "design": {"base": "Zn", "second": "Sn", "second_percent": 19, "third": "Si", "third_percent": 26, "fourth": null, "fourth_percent": 0}, "nominal_atomic_percent": {"O": 59.18, "Si": 10.61, "Sn": 7.76, "Zn": 22.45}, "method": "The learned potential PET-MAD-S 1.6 cooled 6 melts of about 102 atoms (starting temperature 3400 to 3800 K) at 74 to 85 K/ps, with its pressure corrected to DFT's, to 45% of their starting temperature, and then to 300 K in a few ps. r²SCAN+rVV10 then relaxed each glass's atoms and volume at 0 K. Springs kept the hot anions from pairing. So fast a quench leaves more disorder than a real glass has, and the composition may really crystallise or unmix. VASP then calculated the cells in r²SCAN+rVV10 at one k-point, without spin. A cell counts as relaxed if no force is over 0.15 eV/Å. A learned potential proposes how the ions follow a strain or a field, and directions in which it slides are pinned. That can leave one cell's modulus a fifth too high. The moduli are Voigt's averages, an upper bound. Neighbours are counted within 1.32 times the cation's usual distance to its three nearest anions, and their means are over the cations. The mean bond length averages each kind of bond's median. The formation energy is from the elements' crystals and molecules, whose runs had their own cutoff and k-meshes, with no correction. The electrons' responses are plain r²SCAN's. ε∞ is from our DFT code, by perturbation theory on a 3×3×3 mesh, with the cells as VASP had relaxed them. The ions' part of κ is VASP's, with Born charges from a finite field at one k-point. The spectrum is VASP's, of independent electrons on a 3×3×3 mesh, with the empty bands raised by HSE06's shift. Tauc's line is fitted where α is 30,000 to 200,000 per cm, and no gap is given where it ends well below the cells' lowest transitions. The index is at 633 nm, from our DFT code's ε∞, with that spectrum's dispersion.", "check_against_measurements": {"summary": "Against measurements on dense films and bulk glasses of oxides and oxynitrides, this method's mean error, and its root-mean-square error in a change, were: density 1% low and 5% (45 cases); Young's modulus 18% low and 21% (29 cases); index 1% high and 3% (34 cases); dielectric constant κ 3% low and 37% (76 cases); Tauc gap 13% low and 23% (31 cases, and 1 with no value). Over amorphous materials of all sorts, they were 1% high and 2% for 50 bond lengths, and 1% high and 13% for 53 coordination numbers. No formation energy or thermal conductivity was compared. Those cases had ε∞ from VASP's finite field at one k-point, so the index and κ with our DFT code's ε∞ haven't been compared with measurements.", "properties": {"density": {"bar": "met", "least_change_taken_as_resolved": "12%"}, "Young's modulus": {"bar": "missed, with an error in a change of 21% (23% among films), against a bar of 11% and 64% for predicting no change", "least_change_taken_as_resolved": "26%"}, "refractive index": {"bar": "missed, with an error in a change of 4.1% among films, against a bar of 3.5% and 19% for predicting no change", "least_change_taken_as_resolved": "7%"}, "dielectric constant κ": {"bar": "missed, with an error in a change of 37% (45% among films), against a bar of 15% and 90% for predicting no change", "least_change_taken_as_resolved": "57%"}, "mean bond length": {"bar": "missed, with an error in a change of 2.7% among films, against a bar of 2% and 22% for predicting no change", "least_change_taken_as_resolved": "4%"}, "mean coordination number": {"bar": "missed, with an error in a change of 13% (15% among films), against a bar of 10% and 69% for predicting no change", "least_change_taken_as_resolved": "17%"}}}, "density_g_per_cm3": {"mean": 4.858, "standard_error": 0.069, "cells": 6}, "youngs_modulus_gpa": {"mean": 87.705, "standard_error": 4.205, "cells": 6}, "refractive_index": {"mean": 1.88, "standard_error": 0.015, "cells": 4}, "static_dielectric_constant": {"mean": 10.618, "standard_error": 0.591, "cells": 4}, "mean_coordination": {"mean": 4.53, "standard_error": 0.037, "cells": 6}, "mean_bond_length_angstrom": {"mean": 1.929, "standard_error": 0.005, "cells": 6}, "formation_energy_ev_per_atom": {"mean": -2.049, "standard_error": 0.005, "cells": 6}, "reuss_lower_bound_on_youngs_modulus_gpa": 70.026, "neighbours": {"O": {"Si": {"number": 0.714, "median_distance_angstrom": 1.632}, "Sn": {"number": 0.728, "median_distance_angstrom": 2.044}, "Zn": {"number": 1.681, "median_distance_angstrom": 2.006}}, "Si": {"O": {"number": 4.0, "median_distance_angstrom": 1.632}}, "Sn": {"O": {"number": 5.521, "median_distance_angstrom": 2.044}}, "Zn": {"O": {"number": 4.435, "median_distance_angstrom": 2.006}}}, "notes_on_the_results": {"remarks": ["HSE06's highest filled and lowest empty levels at Γ, which may be a defect's, lie 2.90, 3.16, 3.24, 3.42 eV apart in the cells. It puts the six levels on each side of the gap 1.27 eV further apart, on average, than r²SCAN does.", "No Tauc gap is given, since the fitted line ends below the cells' lowest transitions.", "The cells' own indices are 1.896, 1.835, 1.890, 1.897, and those cells' mean density is 4.841 g/cm³."]}, "run_times": ["r²SCAN response to a field in our DFT code, 4 runs (100 to 103 atoms): 28 to 36 s each on one H100."]}